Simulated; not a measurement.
{"formula": "La3Cu3Sb4", "space_group": "I-43d", "property": "point defect", "of": {"defect": "Mg on La's site"}, "method": {"name": "r²SCAN supercell at one k-point, searched from several starting structures in PBEsol, corrected for its size, and set against HSE06's band edges", "program": "VASP 6.6.1, with our DFT code for the band edges and the permittivity, and pydefect 0.10.1 for the correction", "known_error": "Twenty-four acceptors' levels were 0.26 eV from measured ones on average, and mostly too deep; formation energies were 0.5 eV off for Schottky and Frenkel pairs, nearly all in halides, and a like calculation of neutral oxygen vacancies was 0.8 eV off."}, "notes": ["Only the nearest neighbours are listed, so longer bonds may be left out."], "caution": "Some of these results are doubtful; see the notes after them.", "structure": {"cell": {"a": 9.888}, "sites": [["La", "12a", 0.375, 0, 0.25], ["Cu", "12b", 0.875, 0, 0.25], ["Sb", "16c", 0.0779, 0.0779, 0.0779]], "relaxed_in": "r²SCAN", "starting_structure": "a calculated one from the Materials Project"}, "values": {"host_band_gap_eV": 0.54, "stable_charges": [0, -1], "transition_levels": [{"charges": "0/-1", "above_valence_band_eV": 0.02, "below_conduction_band_eV": 0.51, "kind": "shallow acceptor"}], "formation_energy_with_fermi_level_at_valence_band_top_eV": {"0": 1.28, "-1": 1.3}, "formation_energy_with_fermi_level_in_mid_gap_eV": 1.04, "growth_for_these_energies": {"favours_the_defect": "most", "chemical_potentials_from_elements_at_0_K_eV": {"Mg": -0.74, "La": -2.83}, "in_equilibrium_with": ["solid LaCuSb₂ from the Materials Project", "solid MgCuSb from the Materials Project"]}}, "ground_state": {"method": "r²SCAN", "program": "our DFT code", "energy_above_hull_meV_per_atom": 0, "magnetic_order": "none"}, "notes_on_the_results": {"notes": ["Charges from +1 to −1 were calculated, in a supercell of 60 atoms whose images lie 9.9 Å apart. There, at one mean-value k-point, away from Γ, VASP relaxed nine defect structures with PBEsol, and then, with r²SCAN, the best at each charge that the defect held. A relaxation stops, often at its first step in the second functional, once it is predicted to gain under 4 meV more in the first or 8 meV in the second, and that gain is counted. One that runs out of steps may have up to 50 meV left. The size correction (after Kumagai and Oba) uses a static permittivity of 25, from our DFT code's perturbation theory with r²SCAN. That functional gives this crystal a direct gap of only 0.43 eV, so the permittivity is a rough one, from a coarse k-mesh that avoids the points of high symmetry.", "Aligned by the mean electrostatic potential, HSE06's valence-band top lies 0.15 eV below r²SCAN's, and its conduction-band bottom 0.02 eV below r²SCAN's, whose gap is 0.41 eV with the supercell's settings. These values leave out spin–orbit coupling, which narrows the ground state's gap by 0.10 eV. Unless it is said below, a deep level stays put while those edges move, so its depth changes by that edge's shift.", "The level (0/−1) is shallow: no deeper state of its hole was found by a search that began in PBEsol, and a hydrogen-like model with a calculated band mass of 1 free-electron masses binds it by roughly 0.022 eV.", "At a charge of −1, it has 4 Cu at 2.80 to 2.95 Å and 6 Sb at 3.26 to 3.37 Å, where La had 4 Cu at 3.03 Å and 8 Sb at 3.36 to 3.48 Å (of which 2 Sb are now 3.72 to 3.75 Å away), and lies 0.3 Å off the site.", "Much of the conduction-band bottom lies on La, whose 4f levels r²SCAN misplaces, so the defect's levels are less sure than usual.", "The remaining notes are on the crystal's structure and ground state.", "The ground state's band edges weren't searched for again with spin–orbit coupling, so its gap with that may be too wide.", "In r²SCAN, a gap as narrow as this crystal's is often half the real one, or less."]}, "run_times": {"this_property": ["Our DFT code, r²SCAN single point (20 atoms, 3×3×3 k-mesh): 12 s on 4 vCPUs (Intel Xeon 6975P-C).", "Our DFT code, HSE06 single point with band energies (20 atoms, 32 k-points, bands at 1 k-point): 5.2 min on 16 vCPUs (Intel Xeon).", "Our DFT code, r²SCAN single point with band energies (20 atoms, 4×4×4 k-mesh, bands at 4 k-points): 39 s on 4 vCPUs (Intel Xeon).", "Our DFT code, r²SCAN DFPT permittivity and Born charges with their ground state (20 atoms, 3×3×3 k-mesh): 15 min on 16 vCPUs (Intel Xeon).", "Our DFT code, r²SCAN DFPT Γ-point phonons with their ground state (20 atoms, 3×3×3 k-mesh): 24 min on 16 vCPUs (AMD EPYC).", "pydefect, finite-size charge corrections, 7 runs: 2 to 3 s each on 4 vCPUs (AMD EPYC), summing to 16 s.", "Its runs, timed or not, include those on the perfect crystal, and any on an element, but not those behind its hull of competing phases."]}}